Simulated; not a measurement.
{"formula": "Tl3Re2NBr10", "space_group": "I4/mmm", "property": "Bader charges", "method": {"name": "r²SCAN+rVV10, with Bader's analysis of the density", "program": "our DFT code", "known_error": "In our tests on over 100 crystals, our DFT code's and VASP's mean charges of an element differed by 0.01 e in the median, and by about 0.3 e at most, in perchlorates, where our DFT code's match a calculation with all the electrons."}, "notes": ["Sites are numbered by element in the order of the structure's list, and are given only where an element's atoms differ by 0.05 e or more.", "A Bader charge is not an oxidation state: in a salt it's usually smaller, and in an alloy it also counts how the atoms share the space.", "Our own script averages the atoms' charges, and gives any maximum of the density on a bond between two like atoms of a non-metal or metalloid to those atoms.", "The values leave out spin–orbit coupling.", "The remaining notes are on the crystal's structure and ground state.", "Without a U, the gap in r²SCAN+rVV10 of a compound with moments on an open d shell can be several times too narrow.", "With spin–orbit coupling a gap in r²SCAN+rVV10 is usually too narrow, so it needn't be nearer the real one than the gap without.", "The magnetic orders were compared without spin–orbit coupling, which is strong on Re, and can change which is lowest.", "r²SCAN+rVV10 can choose the wrong magnetic order, or give one to a crystal that really has none."], "caution": "The crystal's structure or ground state is in some doubt; see the notes after the results.", "values": {"mean_charges_e": {"Tl": 0.75, "Re": 1.74, "N": -0.9, "Br": -0.48}, "charges_of_unlike_sites_e": {"Br1": -0.58, "Br2": -0.46}, "mean_basin_volumes_Å3": {"Tl": 30.7, "Re": 13.8, "N": 13.9, "Br": 33.2}}, "structure": {"cell": {"a": 7.311, "c": 17.854}, "sites": [["Tl", "2a", 0, 0, 0], ["Tl", "4d", 0, 0.5, 0.25], ["Re", "4e", 0, 0, 0.3994], ["N", "2b", 0, 0, 0.5], ["Br", "4e", 0, 0, 0.2523], ["Br", "16m", 0.2413, 0.2413, 0.3892]], "relaxed_in": "r²SCAN+rVV10", "starting_structure": "a calculated one, made by putting other elements into a structure from the Materials Project or the Crystallography Open Database and relaxing it with the learned potential PET-OMat"}, "ground_state": {"method": "r²SCAN+rVV10", "program": "our DFT code", "energy_above_hull_meV_per_atom": 10, "magnetic_order": "antiferromagnetic"}, "notes_on_the_results": {"notes": ["The basins leave out 2% of the cell, where the density is under 0.001 electrons per bohr³.", "The remaining notes are on the crystal's structure and ground state.", "The ground state's band edges weren't searched for again with spin–orbit coupling, so its gap with that may be too wide."]}, "run_times": {"this_property": ["Our DFT code, r²SCAN+rVV10 single point with Bader charges (32 atoms, 64 k-points, spin-polarised): 72 s on 16 vCPUs (Intel Xeon)."]}}